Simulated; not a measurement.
{"what": "The least recoil energy that knocks ZnF off a surface, as in sputtering and in the ion step of plasma atomic layer etching", "surface": "fluorinated wurtzite ZnO(0001), with 5.6 bridging F per nm²", "kick": "It's given to the group ZnF, led by its Zn, with ligands that it shared with its neighbours, along the outward normal. All its atoms get the same velocity, whereas a real collision usually hits one. Of a recoil of the Zn alone, only 77% would be the motion of the group as a whole, so its threshold could be quite different.", "series": "Other records change the material, its ending, the modifier, its coverage, the kicked atoms or the angle.", "method": "Born–Oppenheimer molecular dynamics in plane-wave PAW DFT, with r²SCAN in VASP, a cutoff of 400 eV and no dipole correction. It has Γ alone, Gaussian smearing of 0.08 eV, whose free energy it follows, and the PAW files F, H, O and Zn.", "search": "The kicked atoms are given one common velocity, and the rest start still, at 0 K. Velocity Verlet moves them on VASP's forces, with no thermostat and a time step that keeps each move under about 0.1 Å. As bonds stretch, the electrons are solved again from spin-polarised starts, and a lower state is taken. A trial near the threshold then goes back to about where that state became the lower. The energy that it still gains is added to the outward motion of the kicked atoms and their ligands. A trial ends once the leading atom has turned back, or has come clear, with whatever it carries, by 2.5 Å more than the covalent radii's sum and at least 4 Å, or by 0.8 Å less once it's over the whole slab and pulled by under 0.2 eV/Å. One that does neither in 1.6 ps or 700 steps, or that nears the slab's next image, counts as not leaving. One that is clear counts as leaving if it has energy to spare. That is its kinetic energy along the normal, less the binding that remains and the numerical drift of the total energy, of which a hot molecule, or one with atoms that weren't kicked, is charged only its rise's share. The binding comes from the slab and the fragment calculated apart, each neutral and as it stands. Kicks are tried until one that takes it off and one that doesn't lie within 6%. That assumes that a stronger kick never does less, which can fail where the atom runs into others or can take them with it. Where that seemed likely, a weaker kick was tried too.", "limits": "This is one site and one direction, and counts only the first flight. What leaves is taken to be neutral, and the electrons stay in their lowest state that was found. Their total spin is free to change, which a real flight may be too quick for, and would then cost more. There are no vibrations, which would spread the threshold, and no spin–orbit coupling, which would lower it for a heavy open-shell atom. It isn't the ion energy at which sputtering begins, since an ion passes on only part of its energy, and that has to be turned outwards.", "check_against_measurements": "Three thresholds in r²SCAN were checked against electron-beam damage. A threshold's largest part is the energy to free an atom, which was checked by 24 elements' cohesive energies, without zero-point or spin–orbit terms. In r²SCAN those are a mean of 0.36 eV (6%) off, and the differences between elements 0.51 eV (25%), of which 94% have the right sign. The three thresholds meet the marks that were set beforehand, and those differences miss theirs, of 20%. Neither check has a surface of this sort, so it's unchecked.", "slab": "Zn₄₈F₆H₆O₄₈, over 108 Å². The slab was cut from the bulk crystal, with 4 bilayers, of which the lowest 2 are held. It has one F for every two top Zn, at places that were sought with the learned potential PET-MAD and ranked in r²SCAN+rVV10. Its back has H on half of the O, which fills its bands. The slab is undoped, so the field of the crystal's spontaneous polarisation isn't screened by carriers. Its lattice is r²SCAN+rVV10's, from our DFT code. Its free atoms were relaxed in r²SCAN in VASP, to a largest force of 0.03 eV/Å.", "threshold_in_r²SCAN": {"eV": 6.11, "between_eV": [5.908, 6.233], "found": "where the spare energy vanishes, by interpolation", "the_Zn_leaves_just_above_it_as": "ZnF₂"}, "the_kicked_atoms": {"about": "In r²SCAN, before the kick. Bonds are judged by distance, up to 1.25 times the covalent radii's sum, but none is counted between a compound's cations, and only one for an H on a non-metal. Bader's charges scatter by about 0.1 e between like atoms.", "kicked_mass_Da": 84.4, "depth_of_the_Zn_under_the_highest_atom_Å": 1.1, "bonds_to_the_rest_Å": {"Zn–O": [1.98, 2.04, 2.06], "Zn–F": [2.19], "F–Zn": [2.11, 2.18]}, "bonds_within_the_group_Å": {"Zn–F": [2.17]}, "in_the_way": "Going straight, a kicked Zn would pass 1.89 Å from F 107. They're 2.19 Å apart at rest, and their covalent radii sum to 1.79. That atom is carried off too.", "Bader_charges_e": {"the_kicked_Zn": 1.36, "the_whole_group": 0.58, "mean_of_the_atoms_that_hold_it": {"F": -0.78, "O": -1.25, "Zn": 1.33}}, "the_slab's_gap_on_these_k_points_eV": 1.64}, "frozen_removal_energy": {"about": "The energy to take the kicked atoms far away with every atom frozen, theirs and the slab's, as single points on the r²SCAN structure. The slab and the free atoms are each neutral, and each the lowest that a few starting spins led to. The other methods start from r²SCAN's electronic states, and only rVV10 has long-range dispersion. Nothing relaxes, so it's more than a desorption energy.", "eV": {"r²SCAN": 8.5, "r²SCAN+rVV10": 8.79, "PBEsol": 8.0, "RPBE": 6.3, "HSE06": 8.56}, "the_methods": "agree that it costs energy", "spread_eV": 2.49, "spread_%_of_r²SCAN's": 29.3, "moments_in_r²SCAN_μB": {"free ZnF": 1, "the slab that is left": 1.0}}, "trials_in_r²SCAN": [{"kick_eV": 5.908, "outcome": "ZnF₂ comes clear, but would fall back", "after_fs": 260, "steps_calculated": 89, "highest_rise_of_the_group's_centre_Å": 3.49, "binding_that_remains_eV": 0.19, "spare_eV": -0.21, "drift_of_the_total_energy_%_of_the_kick": 4.9}, {"kick_eV": 6.233, "outcome": "ZnF₂ leaves", "after_fs": 220, "steps_calculated": 76, "highest_rise_of_the_group's_centre_Å": 3.67, "spare_eV": 0.13, "drift_of_the_total_energy_%_of_the_kick": 4.1}, {"kick_eV": 7.32, "outcome": "ZnF₂ leaves", "after_fs": 164, "steps_calculated": 59, "highest_rise_of_the_group's_centre_Å": 3.82, "kinetic_energy_along_the_normal_eV": 1.33, "binding_that_remains_eV": 0.06, "spare_eV": 1.13, "drift_of_the_total_energy_%_of_the_kick": 2.7}, {"kick_eV": 12.2, "outcome": "ZnF₂ leaves", "after_fs": 104, "steps_calculated": 52, "highest_rise_of_the_group's_centre_Å": 4.13, "kinetic_energy_along_the_normal_eV": 5.52, "binding_that_remains_eV": 0.05, "spare_eV": 5.32, "drift_of_the_total_energy_%_of_the_kick": 1.3}], "the_slowest_flight_that_left": {"about": "In r²SCAN, after the kick of 6.233 eV. The rise, the kinetic energy and the pull are along the normal, for the centre of mass of the kicked atoms with any ligands that hung on them, less any that have broken away. Their moment is that within the PAW spheres, which hold only part of it.", "columns": ["fs", "rise_Å", "kinetic_energy_eV", "the_cell's_potential_energy_eV", "pull_back_eV_per_Å", "moment_μB"], "rows": [[14.95, 0.55, 5.18, 1.0, 3.38, 0.0], [31.02, 1.05, 3.43, 2.28, 3.21, 0.0], [51.93, 1.56, 2.02, 3.62, 2.28, 0.0], [75.93, 2.01, 1.18, 4.31, 1.17, 0.0], [111.93, 2.53, 0.72, 4.06, 0.72, 0.0], [150.93, 3.0, 0.47, 5.07, 1.03, 0.0], [198.92, 3.51, 0.34, 5.17, 1.79, 0.0]], "hardest_pull_eV_per_Å": 3.71, "at_a_rise_of_Å": 0.72, "as_ZnF₂_comes_clear": {"angle_from_the_normal_deg": 17, "kinetic_energy_of_its_sideways_motion_eV": 0.03, "kinetic_energy_of_its_rotation_and_vibration_eV": 0.46, "kinetic_energy_of_the_slab_eV": 0.69, "largest_move_of_an_atom_of_the_slab_Å": 0.43}}, "tests_of_the_method": {"The frozen removal energy in r²SCAN on a shifted 2×2 mesh": {"eV": 8.56, "difference_eV": 0.06, "difference_%": 0.7}}, "structure": {"about": "In Å, with atoms counted from 0.", "cell": [[11.174, 0.0, 0.0], [-5.587, 9.677, 0.0], [0.0, 0.0, 24.6]], "symbols": ["H", "H", "H", "H", "H", "H", "O", "O", "O", "O", "O", "O", "O", "O", "O", "O", "O", "O", "Zn", "Zn", "Zn", "Zn", "Zn", "Zn", "Zn", "Zn", "Zn", "Zn", "Zn", "Zn", "O", "O", "O", "O", "O", "O", "O", "O", "O", "O", "O", "O", "Zn", "Zn", "Zn", "Zn", "Zn", "Zn", "Zn", "Zn", "Zn", "Zn", "Zn", "Zn", "O", "O", "O", "O", "O", "O", "O", "O", "O", "O", "O", "O", "Zn", "Zn", "Zn", "Zn", "Zn", "Zn", "Zn", "Zn", "Zn", "Zn", "Zn", "Zn", "O", "O", "O", "O", "O", "O", "O", "O", "O", "O", "O", "O", "Zn", "Zn", "Zn", "Zn", "Zn", "Zn", "Zn", "Zn", "Zn", "Zn", "Zn", "Zn", "F", "F", "F", "F", "F", "F"], "positions": [[0.863, 1.576, 2.0], [0.863, 8.027, 2.0], [6.45, 4.802, 2.0], [0.863, 4.802, 2.0], [6.45, 1.576, 2.0], [6.45, 8.027, 2.0], [0.86, 1.577, 2.964], [0.86, 8.028, 2.964], [6.447, 4.803, 2.964], [0.86, 4.803, 2.964], [6.447, 1.577, 2.964], [6.447, 8.029, 2.964], [-1.915, 9.648, 2.997], [3.672, 6.423, 2.997], [9.259, 3.197, 2.997], [3.672, 3.197, 2.997], [3.672, 9.648, 2.997], [-1.915, 6.423, 2.997], [-3.688, 9.642, 3.626], [1.898, 6.416, 3.626], [7.486, 3.19, 3.626], [1.898, 3.19, 3.626], [1.898, 9.642, 3.626], [-3.688, 6.416, 3.626], [-1.112, 8.036, 3.592], [4.475, 4.81, 3.592], [10.062, 1.585, 3.592], [4.475, 1.585, 3.592], [4.475, 8.036, 3.592], [-1.112, 4.81, 3.592], [-3.836, 9.63, 5.559], [1.752, 6.405, 5.559], [7.339, 3.179, 5.559], [1.752, 3.179, 5.559], [1.752, 9.63, 5.559], [7.339, 6.405, 5.559], [-0.981, 8.038, 5.586], [4.606, 4.812, 5.586], [10.193, 1.587, 5.586], [4.606, 1.587, 5.586], [4.606, 8.038, 5.586], [-0.981, 4.812, 5.586], [0.864, 1.565, 6.272], [0.864, 8.016, 6.272], [6.451, 4.79, 6.272], [0.864, 4.791, 6.272], [6.451, 1.565, 6.272], [6.451, 8.016, 6.272], [-1.949, 9.651, 6.166], [3.638, 6.425, 6.166], [9.225, 3.2, 6.166], [3.638, 3.2, 6.166], [3.638, 9.651, 6.166], [-1.949, 6.425, 6.166], [0.881, 1.574, 8.239], [0.895, 8.028, 8.236], [6.467, 4.804, 8.24], [0.88, 4.804, 8.24], [6.468, 1.574, 8.239], [6.483, 8.028, 8.236], [-2.001, 9.641, 8.141], [3.584, 6.42, 8.141], [9.164, 3.194, 8.139], [3.577, 3.194, 8.139], [3.587, 9.64, 8.141], [-2.004, 6.42, 8.141], [-3.806, 9.641, 8.973], [1.777, 6.415, 8.97], [7.359, 3.189, 8.962], [1.772, 3.189, 8.962], [1.782, 9.641, 8.971], [7.364, 6.415, 8.971], [-1.012, 8.028, 8.69], [4.55, 4.806, 8.698], [10.136, 1.583, 8.696], [4.55, 1.583, 8.696], [4.576, 8.027, 8.691], [-1.037, 4.806, 8.698], [-3.786, 9.645, 10.989], [1.804, 6.41, 10.989], [7.378, 3.189, 10.983], [1.791, 3.19, 10.982], [1.8, 9.644, 10.987], [7.391, 6.41, 10.991], [-1.039, 8.028, 10.628], [4.538, 4.799, 10.634], [10.121, 1.581, 10.632], [4.533, 1.583, 10.632], [4.55, 8.027, 10.627], [-1.05, 4.797, 10.635], [0.681, 1.59, 11.584], [0.699, 8.024, 11.577], [6.276, 4.794, 11.582], [0.69, 4.794, 11.583], [6.267, 1.59, 11.583], [6.286, 8.024, 11.578], [-1.866, 9.641, 11.296], [3.724, 6.416, 11.3], [9.29, 3.188, 11.295], [3.703, 3.191, 11.296], [3.72, 9.639, 11.296], [-1.862, 6.416, 11.299], [-0.288, 9.645, 12.674], [5.298, 6.413, 12.681], [-0.29, 3.189, 12.681], [-0.287, 6.413, 12.679], [5.295, 3.193, 12.681], [5.297, 9.641, 12.675]], "held_atoms": [0, 1, 2, 3, 4, 5, 6, 7, 8, 9, 10, 11, 12, 13, 14, 15, 16, 17, 18, 19, 20, 21, 22, 23, 24, 25, 26, 27, 28, 29, 30, 31, 32, 33, 34, 35, 36, 37, 38, 39, 40, 41, 42, 43, 44, 45, 46, 47, 48, 49, 50, 51, 52, 53], "kicked_atoms": [90, 104], "direction_of_the_kick": [0, 0, 1], "moves_of_over_0.2_Å_by_the_end_of_the_trial_at_6.233_eV": {"Zn 68": [-0.05, -0.02, -0.2], "O 78": [0.07, -0.34, -0.06], "O 79": [0.11, 0.26, -0.02], "O 80": [-0.15, -0.05, -0.17], "O 81": [0.13, 0.41, 0.0], "O 83": [0.13, -0.24, -0.05], "O 86": [-0.21, 0.04, 0.24], "O 87": [-0.15, 0.01, 0.16], "Zn 90": [-0.47, -0.34, 3.74], "Zn 93": [0.19, 0.31, -0.12], "Zn 95": [0.19, -0.24, -0.01], "Zn 98": [-0.15, 0.09, -0.26], "F 103": [0.21, -0.01, 0.0], "F 104": [0.96, -0.35, 3.45], "F 107": [0.12, 0.01, 1.74]}}, "run_times": ["r²SCAN relaxation in VASP (108 atoms): 697 s on 32 vCPUs (AMD EPYC).", "single point in VASP (r²SCAN), 8 runs (105 to 108 atoms): 79 to 1,012 s each on 32 vCPUs (AMD EPYC, Intel Xeon).", "single points of a free atom or molecule in VASP, in several spin states (r²SCAN), 5 runs (2 to 3 atoms): 81 to 107 s each on 16 vCPUs (AMD EPYC, Intel Xeon).", "a leg of a r²SCAN trajectory in VASP, 8 runs (108 atoms): 687 to 4,921 s each on 32 vCPUs (AMD EPYC, Intel Xeon).", "single points in VASP (r²SCAN, r²SCAN+rVV10, PBEsol, RPBE), 2 runs (106 to 108 atoms): 283 to 658 s each on 32 vCPUs (AMD EPYC).", "single points of a free atom or molecule in VASP, in several spin states (r²SCAN, r²SCAN+rVV10, PBEsol, RPBE) (2 atoms): 123 s on 16 vCPUs (AMD EPYC).", "r²SCAN single point in VASP, with Bader's charges by critic2 (108 atoms): 112 s on 32 vCPUs (AMD EPYC).", "single points in VASP (r²SCAN, HSE06), 2 runs (106 to 108 atoms): 822 to 2,247 s each on 32 vCPUs (AMD EPYC, Intel Xeon).", "single points of a free atom or molecule in VASP, in several spin states (r²SCAN, HSE06) (2 atoms): 108 s on 16 vCPUs (Intel Xeon)."]}